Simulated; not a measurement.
{"series": "the step X• + HCl → X–Cl + H (X is the site's own atom), at the dangling bonds in a stack of Si₄O₅N₂ on Si(001)", "what_changes": "the site", "about": "These values are gathered from the members' own records, and the series may have further members that aren't given here. A pair of members is compared in the methods that have both. The methods disagree on it if two put it in opposite orders, each by more than any stated margin, and it's otherwise too close to tell if one is within that margin. Signs are counted likewise. A percentage is null where the mean size is within the margin. Agreement between methods doesn't show that they're right.", "quantities": [{"quantity": "the barrier from the start, in eV", "methods_and_checks": ["Plane-wave PAW DFT, with waves that fade out about a cutoff of 510 eV and end at 561, the one k-point (¼, ¼, ¼) and 0.01 eV of Gaussian smearing. A learned potential proposed each route, and r²SCAN and HSE06 each relaxed its ends and its elastic band, unless a member's note says otherwise. The other hybrids are single points on HSE06's path, and the other functionals on r²SCAN's. Each member has its own lowest route, so the partner atoms can differ, as well as what the series changes. A route has a start and an end. Each is this route's own local minimum, with the reactants or the products side by side, and their lowest form can lie well under it. A site alone was relaxed once from the clean stack's structure, with no search for lower forms. Against 10 measured activation energies of H₂'s reaction with dangling bonds and of the H's loss, with zero-point terms, HSE06 was 0.35 eV off on average (16% of their size). That missed our marks, but beat predicting no change between like cases. The others' mean misses were: HISS 0.36 eV (17%), r²SCAN 0.39 eV (18%). At the Si and Ge of a channel, its barriers counted from H₂ in the gas were on average 0.33 eV too low (21%), and its energies to free an H atom 0.48 eV too high (18%). Some of the measured barriers count from H₂ dissolved in the oxide, which could move that first error by 0.1 eV (6%) either way. Those are all in Si, SiGe, SiC or SiO₂, and no other material's, passivant's or step's energy was checked."], "members": [{"member": "a dangling bond on Si, backed by two N and one O, at H148, 4.1 Å into the amorphous Si₄O₅N₂ from interface 1, Si(001) under Si₄O₅N₂", "note": "In HSE06 and r²SCAN the H that is given off ends bonded to Si147, and not as a free atom. In r²SCAN the program warned that the band's barrier is doubtful. In r²SCAN no point of the path is higher than its start, which stands for the top.", "HSE06": 0.04, "HISS": 0.09, "LC-ωPBE": 0.15, "r²SCAN": 0.0, "r²SCAN+rVV10": 0.0, "RPBE": 0.0}, {"member": "a dangling bond on Si, backed by two N and one O, at H150, 1.9 Å into the amorphous Si₄O₅N₂ from interface 1, Si(001) under Si₄O₅N₂", "note": "In HSE06 and r²SCAN the program warned that an end may lie above its minimum, which would make the barrier from it too low.", "HSE06": 0.9, "HISS": 0.97, "LC-ωPBE": 1.05, "r²SCAN": 0.85, "r²SCAN+rVV10": 0.85, "RPBE": 0.91}], "agreement": {"margin": 0.05, "all methods": {"on_each_member's_sign": {"agree": 1, "disagree": 0, "too_close_to_tell": 1}, "on_each_pair's_order": {"agree": 1, "disagree": 0}}, "HISS against HSE06": {"on_each_member's_sign": {"agree": 1, "disagree": 0, "too_close_to_tell": 1}, "on_each_pair's_order": {"agree": 1, "disagree": 0}, "mean_difference": 0.06, "mean_absolute_difference_as_percent_of_the_mean_size": 12.8, "mean_absolute_difference_in_changes_between_members_as_percent_of_their_mean_size": 2.3}, "LC-ωPBE against HSE06": {"on_each_member's_sign": {"agree": 1, "disagree": 0, "too_close_to_tell": 1}, "on_each_pair's_order": {"agree": 1, "disagree": 0}, "mean_difference": 0.13, "mean_absolute_difference_as_percent_of_the_mean_size": 27.7, "mean_absolute_difference_in_changes_between_members_as_percent_of_their_mean_size": 4.7}, "r²SCAN against HSE06": {"on_each_member's_sign": {"agree": 1, "disagree": 0, "too_close_to_tell": 1}, "on_each_pair's_order": {"agree": 1, "disagree": 0}, "mean_difference": -0.045, "mean_absolute_difference_as_percent_of_the_mean_size": 9.6, "mean_absolute_difference_in_changes_between_members_as_percent_of_their_mean_size": 1.2}, "r²SCAN+rVV10 against HSE06": {"on_each_member's_sign": {"agree": 1, "disagree": 0, "too_close_to_tell": 1}, "on_each_pair's_order": {"agree": 1, "disagree": 0}, "mean_difference": -0.045, "mean_absolute_difference_as_percent_of_the_mean_size": 9.6, "mean_absolute_difference_in_changes_between_members_as_percent_of_their_mean_size": 1.2}, "RPBE against HSE06": {"on_each_member's_sign": {"agree": 1, "disagree": 0, "too_close_to_tell": 1}, "on_each_pair's_order": {"agree": 1, "disagree": 0}, "mean_difference": -0.015, "mean_absolute_difference_as_percent_of_the_mean_size": 5.3, "mean_absolute_difference_in_changes_between_members_as_percent_of_their_mean_size": 5.8}}}]}